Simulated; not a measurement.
{"formula": "Sc2MgSi2", "space_group": "P4/mbm", "property": "relaxed structure and formation energy", "method": {"name": "r²SCAN", "program": "dft", "known_error": "On alloys and other crystals with few anions or none in our tests, it missed measured formation enthalpies by 0.05 eV per atom and volumes by 1.5% on average. Its competing phases and elements may have used any of our builds. Put on one zero, their energies agreed within 0.13 meV per atom in nine of ten, but about one magnetic run in fifty ended in another state."}, "notes": ["A learned potential took the relaxation's first steps, and DFT finished it. No distortion of lower symmetry was looked for, except any that an order of spins or orbitals brings, so the crystal may be unstable against one.", "The hull is built from a list of measured and predicted phases of these elements, in the same method. Most of those were relaxed by a learned potential and then loosely by DFT, which in a few left the potential's cell as it was.", "In our tests the cohesive energies of 22 transition metals missed by 0.4 eV per atom on average, and a compound carries its elements' errors in proportion.", "The states at the Fermi level are averaged over about 0.1 eV.", "The formation energy is relative to hcp Sc (ferromagnetic in r²SCAN, unlike the real metal; the moments lower that metal by about 40 meV per Sc atom), hcp Mg and diamond Si.", "Our list of phases has no other structure of this formula, so none was compared."], "values": {"formation_energy_eV_per_atom": -0.707, "energy_above_hull_meV_per_atom": 0, "cohesive_energy_eV_per_atom": 4.53, "band_gap_eV": 0.0, "states_at_fermi_level_per_eV_per_atom": 0.31, "unenhanced_sommerfeld_coefficient_mJ_per_K2_per_mol_of_atoms": 0.72, "density_g_per_cm3": 3.04, "volume_Å3_per_atom": 18.63, "magnetic_order": "none", "dimensions_of_bonding": 3, "is_polar": false, "nearest_neighbours_Å": {"Si–Si": 2.34, "Mg–Si": 2.74, "Sc–Si": 2.78}, "neighbours": {"Sc": "6 Si (2 at 2.78 and 4 at 2.87 Å), 4 Mg at 3.21 Å and 5 Sc (1 at 3.45 and 4 at 3.58 Å)", "Mg": "4 Si at 2.74 Å and 8 Sc at 3.21 Å [distorted cuboctahedron]", "Si": "1 Si at 2.34 Å, 2 Mg at 2.74 Å and 6 Sc (2 at 2.78 and 4 at 2.87 Å)"}, "shortest_distances_of_other_pairs_Å": {"Mg–Mg": 3.93}, "lowest_mixture_of_other_formulas": [{"formula": "ScSi", "space_group": "Cmcm", "share_of_atoms": 0.8, "formation_energy_eV_per_atom": -0.87, "structure_is_from": "the Materials Project"}, {"formula": "Mg", "share_of_atoms": 0.2}], "energy_above_that_mixture_meV_per_atom": -11}, "structure": {"cell": {"a": 6.882, "c": 3.935}, "sites": [["Sc", "4g", 0.1772, 0.6772, 0], ["Mg", "2b", 0, 0, 0.5], ["Si", "4h", 0.3795, 0.8795, 0.5]], "relaxed_in": "r²SCAN", "before_relaxation": {"source": "a calculated one, made by putting other elements into a structure from the Materials Project or the Crystallography Open Database and relaxing it with the learned potential PET-OMat", "space_group": "P4/mbm", "cell": {"a": 6.902, "c": 3.926}, "sites": [["Sc", "4g", 0.177, 0.677, 0], ["Mg", "2b", 0, 0, 0.5], ["Si", "4h", 0.3797, 0.8797, 0.5]]}}, "notes_on_the_results": {"notes": ["The relaxed crystal is itself among the listed phases, one built by analogy with a form of Y₂MgSi₂.", "No lower state came from starting with parallel spins."]}, "run_times": {"relaxation_and_ground_state": ["The learned potential PET-MAD, first guess at the structure, which DFT may not use (10 atoms): 10 s on 4 vCPUs (Intel Xeon).", "r²SCAN single point, 5 runs (10 atoms): from 4 s (225 k-points, light settings) to 8 s (225 k-points, spin-polarised, light settings) on 4 vCPUs, summing to 35 s.", "r²SCAN relaxation, 2 runs (10 atoms): 10 s (192 k-points, 5 steps) and 12 s (450 k-points, 4 steps) on 4 vCPUs.", "r²SCAN single point with band energies (10 atoms, 224 k-points, bands at 138 k-points): 10 s on 4 vCPUs (AMD EPYC 9R45).", "Together these used 5.1 vCPU-minutes."]}}